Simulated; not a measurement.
{"formula": "VFe4Pt5", "space_group": "P4/mmm", "property": "magnetic moments under pressure", "method": {"name": "r²SCAN, from cells of slightly less and more volume with the shape and atoms relaxed, at 0 K", "program": "dft", "known_error": "In our tests of r²SCAN on three strongly magnetic metals, the net moment's fall with pressure was within 12% of the measured one in two of them, but three times too small in YFe₂, and in 29 crystals whose d ln m/d ln V was 1 or more, another meta-GGA found no magnetic order in half, and typically differed by a factor of two in the rest."}, "notes": ["The values leave out spin–orbit coupling.", "The remaining notes are on the crystal's structure and ground state.", "r²SCAN puts the magnetic metals Cr, Fe and Co too low in energy beside many of their compounds, so one that has been made can seem unstable, most of all where that element is among its competing phases.", "r²SCAN can give a metal moments that are too large, or that the real one lacks, and can choose the wrong order."], "values": {"log_moment_slope_with_log_volume": 0.41, "hydrostatic_bulk_modulus_GPa": 225}, "structure": {"cell": {"a": 2.722, "c": 18.79}, "sites": [["V", "1a", 0, 0, 0], ["Fe", "2g", 0, 0, 0.2017], ["Fe", "2g", 0, 0, 0.4005], ["Pt", "1d", 0.5, 0.5, 0.5], ["Pt", "2h", 0.5, 0.5, 0.0992], ["Pt", "2h", 0.5, 0.5, 0.3009]], "relaxed_in": "r²SCAN", "starting_structure": "a calculated one from the Alexandria database"}, "ground_state": {"method": "r²SCAN", "program": "dft", "energy_above_hull_meV_per_atom": 33, "magnetic_order": "antiferromagnetic"}, "notes_on_the_results": {"notes": ["With 2% less and more volume (steps of 0.02 in ln V), and the shape and atoms relaxed, in the same magnetic order, the pressure changes by +4.71 and −4.27 GPa, which is a bulk modulus of 225 GPa. Each 1% of volume changes a by 0.33% and c by 0.35%.", "The integral of the spin density's size, which is 1.55 μB per atom, changes by −0.83% when squeezed and by +0.79% when stretched, so d ln m/d ln V is 0.41."]}, "run_times": {"this_property": ["r²SCAN relaxation in a fixed cell, 7 runs (20 atoms, 324 k-points, spin-polarised): from 26 s (1 step) to 86 s (2 steps) on 16 vCPUs, summing to 5.7 min."]}}